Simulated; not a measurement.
{"formula": "Fe4Al3B2", "space_group": "P4/mmm", "property": "altermagnetism and spin splitting", "method": {"name": "r²SCAN", "program": "dft", "known_error": "Its classing of a given order agreed with a second analysis for all 137 antiferromagnets in our tests, so it is as sure as the calculated order and structure."}, "notes": ["The remaining notes are on the crystal's structure and ground state.", "r²SCAN puts the magnetic metals Cr, Fe and Co too low in energy beside many of their compounds, so one that has been made can seem unstable, most of all where that element is among its competing phases.", "r²SCAN can give a metal moments that are too large, or that the real one lacks, and can choose the wrong order."], "values": {"is_altermagnet": false, "largest_spin_moment_within_a_sphere_μB": 1.51, "best_other_order_less_best_altermagnet_meV_per_magnetic_atom": -107}, "structure": {"cell": {"a": 8.059, "c": 2.789}, "sites": [["Fe", "4j", 0.3222, 0.3222, 0], ["Fe", "4l", 0.2608, 0, 0], ["Al", "1b", 0, 0, 0.5], ["Al", "1d", 0.5, 0.5, 0.5], ["Al", "4o", 0.1588, 0.5, 0.5], ["B", "4k", 0.1976, 0.1976, 0.5]], "relaxed_in": "r²SCAN", "starting_structure": "a guess, made by putting other elements into another crystal's structure, and relaxing or resizing it with learned potentials"}, "ground_state": {"method": "r²SCAN", "program": "dft", "energy_above_hull_meV_per_atom": 41, "magnetic_order": "antiferromagnetic"}, "notes_on_the_results": {"notes": ["In the calculated order, spins are opposed in all of the Fe2–Fe2 pairs at 2.79 Å and in none at 2.97 Å. An element's sites are numbered as they come in the structure. The real crystal's pattern can be another.", "It isn't an altermagnet, since a translation takes one spin's atoms to the other's, which makes the two spins' bands the same at every k-point. Of the orders that were searched, the best altermagnet lies 107 meV per magnetic atom higher. That compares the best order of each sort on the structure and k-points of the search's rougher runs, and so leaves out what each gains by relaxing."]}}